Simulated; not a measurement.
{"formula": "RhPd2PtSn2", "space_group": "Pmc2_1", "property": "optical response and colour of a metal", "method": {"name": "r²SCAN", "program": "dft", "known_error": "In our tests on 21 metals, its reflectance near 633 nm missed the measured one by 4 percentage points in the median, but by 19 to 28 in copper, TiN and AuAl₂, and in an earlier test by 38 in VN."}, "notes": ["The spectrum is that of independent particles, without local fields or spin–orbit coupling. The free electrons' damping isn't calculated, but taken as 0.1 eV. The transitions between bands are smeared by 0.1 eV, and their lifetimes, which would smooth peaks and dips, are left out.", "A reflectance is a flat surface's at normal incidence, and the colour is that of its mirror reflection in daylight. They and ε are means over polarisations. The film is free-standing and has that mean ε, and the sunlight is AM1.5G. The sphere is far smaller than the wavelength, and a value for a range is a mean over photon energy.", "The lowest plasmon is taken as the first energy at which ε₁ rises through zero with an ε₂ under 2, or under 5 if that zero is sharp. The strongest peak of energy loss can lie far higher. Over 8 eV ε₁ often grazes zero, so the plasmon can be many eV wide, and another zero could have counted. Its energy hasn't been tested against measurement."], "structure": {"cell": {"a": 4.203, "b": 8.221, "c": 5.779}, "sites": [["Rh", "2a", 0, 0.0437, 0], ["Pd", "2a", 0, 0.3164, 0.3943], ["Pd", "2b", 0.5, 0.4608, 0.1172], ["Pt", "2b", 0.5, 0.1833, 0.7086], ["Sn", "2a", 0, 0.3553, 0.8588], ["Sn", "2b", 0.5, 0.137, 0.2523]], "relaxed_in": "r²SCAN", "starting_structure": "a calculated one from the Alexandria database"}, "values": {"unscreened_plasma_energy_of_free_electrons_eV": 3.01, "least_unscreened_plasma_energy_over_polarisations_eV": 2.47, "polarisation_of_plasmon_and_onset": "along a", "lowest_plasmon_eV": 16.72, "interband_onset_eV": null, "reflectance_percent": {"450 nm": 49, "550 nm": 54, "633 nm": 59, "650 nm": 59}, "permittivity_at_633_nm": {"ε1": -4.4, "ε2": 19}, "interband_ε2": {"0.5 eV": 54, "0.75 eV": 59, "1 eV": 55, "1.25 eV": 37, "1.5 eV": 31, "2 eV": 19, "3 eV": 11, "5 eV": 7.6}, "plasmonic_quality_−ε1/ε2_at_633_nm": 0.23, "colour_CIELAB": {"L*": 79, "a*": 2, "b*": 6, "C*": 6}, "sunlight_absorbed_by_an_opaque_piece_percent": 40, "daylight_through_a_10_nm_film_percent": 27, "width_of_hyperbolic_range_eV": 0.0, "absorption_of_a_small_sphere_in_water_um2_per_um3": {"400 to 700 nm": 18, "700 to 1350 nm": 4.2}, "mean_interband_ε2_from_800_to_2500_nm": 47}, "ground_state": {"method": "r²SCAN", "program": "dft", "energy_above_hull_meV_per_atom": 17, "magnetic_order": "none"}, "notes_on_the_results": {"notes": ["The free electrons' plasma energy is 3.01 eV (3.8 along a, 2.5 along b and 2.6 along c). The plasmon is given for light polarised along a, where the crystal conducts best. That polarisation's ε₁ first rises through zero at 0.64 eV, but with an ε₂ of 50 that is too damped to count as a plasmon. The lowest zero that is sharp, or has little loss, is the plasmon at 16.72 eV.", "For light polarised along a, the ε₂ of the transitions between bands is already over 1 at 0.3 eV, the lowest energy that is looked at, so no onset is given. A clear window, in which it stays under 1 just above the plasmon, is looked for only where the plasmon lies under 5 eV.", "At 633 nm, depending on the polarisation, it reflects 58% along a, 62% along b and 56% along c, a contrast of 6 points.", "The absorption of a small sphere of it in water has no strong, clear peak between 0.5 and 5 eV, but rises to 53 μm² per μm³ by 5 eV. The sphere's plasmon needs ε₁ near −3.5 and a small ε₂.", "From 0.84 eV to 1.58 eV, ε₁ is negative for one polarisation and positive for another, and that is the widest of several such stretches. But to count as hyperbolic it has to be larger in size than ε₂ in both, and no such range is 0.05 eV wide. Within that stretch it comes nearest at 1.36 eV, where ε is −9.2 + 31i along a, −15 + 39i along b and 9.3 + 32i along c."]}, "run_times": {"this_property": ["r²SCAN single point with independent-particle optics (12 atoms, 320 k-points, 160-point k-mesh for the optics, 201 bands, k·p interpolation between the k-points): 3.8 min on 4 vCPUs (AMD EPYC)."]}}